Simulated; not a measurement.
{"formula": "Ba3ZrRu2O9", "space_group": "P6_3/mmc", "property": "Bader charges", "method": {"name": "r²SCAN, with Bader's analysis of the density", "program": "our DFT code", "known_error": "In our tests on over 100 crystals, our DFT code's and VASP's mean charges of an element differed by 0.01 e in the median, and by about 0.3 e at most, in perchlorates, where our DFT code's match a calculation with all the electrons."}, "notes": ["Sites are numbered by element in the order of the structure's list, and are given only where an element's atoms differ by 0.05 e or more.", "A Bader charge is not an oxidation state: in a salt it's usually smaller, and in an alloy it also counts how the atoms share the space.", "Our own script averages the atoms' charges, and gives any maximum of the density on a bond between two like atoms of a non-metal or metalloid to those atoms.", "Electrons between the atoms, as in an electride, count as an atom's unless the density has a maximum there.", "The remaining notes are on the crystal's structure and ground state.", "Without a U, r²SCAN can turn an insulating oxide or halide with moments into a metal.", "r²SCAN can give a metal moments that are too large, or that the real one lacks, and can choose the wrong order."], "caution": "The crystal's structure or ground state is in some doubt; see the notes after the results.", "structure": {"cell": {"a": 5.804, "c": 14.29}, "sites": [["Ba", "2b", 0, 0, 0.25], ["Ba", "4f", "1/3", "2/3", 0.0922], ["Zr", "2a", 0, 0, 0], ["Ru", "4f", "1/3", "2/3", 0.6637], ["O", "6h", 0.5105, 0.021, 0.25], ["O", "12k", 0.1704, 0.3408, 0.5833]], "relaxed_in": "r²SCAN", "starting_structure": "a measured one from the Crystallography Open Database"}, "values": {"mean_charges_e": {"Ba": 1.61, "Zr": 2.59, "Ru": 1.75, "O": -1.21}, "charges_of_unlike_sites_e": {"O1": -1.09, "O2": -1.27}, "mean_basin_volumes_Å3": {"Ba": 21.9, "Zr": 9.9, "Ru": 10.3, "O": 12.5}}, "ground_state": {"method": "r²SCAN", "program": "our DFT code", "energy_above_hull_meV_per_atom": 6, "magnetic_order": "ferromagnetic", "kind_of_order_is_decided_in_this_method": false}, "notes_on_the_results": {"notes": ["The remaining notes are on the crystal's structure and ground state.", "The magnetic order is undecided, since the lowest states are too close to rank with confidence.", "The Ru ions lie on a symmetry axis and, by a rough count from the net moment, may have their d level partly filled. Uniform strains that split it led to no clearly lower state, but no run started from a Jahn–Teller distortion that alternates from ion to ion. So r²SCAN could have missed a gap that needs such a distortion, or an order of the orbitals or charges.", "The ground state leaves out spin–orbit coupling, which is strong on Ru, and can change or remove the moments, and with them the order and any gap."]}, "run_times": {"this_property": ["Our DFT code, r²SCAN single point with Bader charges (30 atoms, 324 k-points, spin-polarised): 64 s on 16 vCPUs (AMD EPYC)."]}}